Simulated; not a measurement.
{"material": "amorphous SiO₂/largely crystalline HfO₂ with an oxide layer of 75% Ce and 25% Ta", "family": "dipole layers between amorphous silica and largely crystalline hafnia", "design": {"dopant": "Ce", "codopant": "Ta", "share": 25}, "added_cations_1e14_per_cm2": {"Ce": 5.44, "Ta": 1.81}, "method": "Learned potentials made this structure. NEP89 quenched the two films, and PET-MAD relaxed them, and then, with every mass set to 25 u, melted the middle of the stack at 5000 K, held it at 3200 K for 4.5 ps, cooled it to 1400 K in 9 ps and then to 100 K, and relaxed it. r²SCAN at 500 eV (PAW, Γ point, dipole correction) then relaxed it for up to 12 steps, towards 0.12 eV/Å. Atoms tagged 0 stayed where the potentials put them, and those tagged 2 moved as one body. The undoped stacks' and crystalline oxides' values were calculated beforehand in the DFT code, with the same PAW files. A threshold shift is the vacuum step of a blank, which is the same stack with a layer of HfO₂, less this stack's.", "check_against_measurements": "This method missed its check: for six elements, differences between mean shifts were 0.32 V off, where 0.25 was allowed and predicting no change gives 0.44. That supports a large change's direction, and not its size. The other quantities are unchecked. No measured shift was compared for Ce.", "limits": "There is no silicon channel, gate metal or fixed charge, and the layer was put at the interface by hand. The potentials have no explicit long-range electrostatics. PET-MAD's energies favour large dipoles more than r²SCAN's do, so it probably exaggerates differences between layers. The slab's free faces can set its gap. The melt's height is fixed by an assumed volume for each oxide, which the added thickness mostly repeats.", "note": "This is one small glass. Its step scatters from glass to glass by 0.6 to 1.2 V, depending on the layer, so only the mean of many is a prediction. A state's shares are as the DFT code divides it among the atoms, and another division would give other shares.", "zero_of_the_shifts": "The blank only adds HfO₂ to HfO₂, which should shift nothing, yet its vacuum step lies 0.26 ± 0.05 V from that of the stack with no layer, for an unknown cause. So the zero of these shifts is unsure by about that much, and those from the blank were mostly more negative than the measured ones.", "threshold_shift_of_all_cells_V": {"mean": -0.373, "standard_error": 0.055, "cells": 120, "mean_from_the_stack_with_no_layer": -0.098}, "r2SCAN": {"vacuum_step_hafnia_less_silica_eV": -1.252, "slab_gap_eV": 1.013, "highest_filled_state_shares": {"O": 0.67, "Si": 0.01, "Hf": 0.0, "Ta": 0.0, "Ce": 0.32}, "lowest_empty_state_shares": {"O": 0.03, "Si": 0.0, "Hf": 0.0, "Ta": 0.0, "Ce": 0.96}, "threshold_shift_V": -0.692, "largest_force_left_eV_per_angstrom": 0.071, "dopants": {"Ce": {"effective_coordination_number": 4.03, "oxygen_bond_angstrom": 2.128, "share_of_its_oxygens_on_Si": 0.18, "share_of_its_oxygens_on_Hf": 0.64}, "Ta": {"effective_coordination_number": 5.33, "oxygen_bond_angstrom": 1.952, "share_of_its_oxygens_on_Si": 0.6, "share_of_its_oxygens_on_Hf": 0.1}}, "Si_O_Si_bridges": 41, "oxygens_on_one_Si": 14, "O_O_bonds": 0}, "structure_from_the_learned_potentials": {"cell_angstrom": [10.5, 10.5, 30.0], "elements": "O O O O O Si Si O Si Si Si Si O O O O O O Si O O O Si O Si Si O Si Si O O O O O O Si O O O O Si O O O O Si Si Si O O O Si Si Si O O O O O O O Si O O O Si O O Si Si O O Hf Hf O Hf Hf O Hf O O O O O Hf O O O O Hf O O Hf Hf Hf Hf Hf O Hf O O Hf Hf O O O O O O O O Hf O O Hf O Hf O O O O O Hf O O Hf O O O O O Hf O O O O Hf O Hf O O O Hf O O O Ta Ce O O Ce Ce Ce O O O O O O O O O Ce O Ta O O O Ce", "tags": "1110001010101101001111000100110001011100111010110101001111011100011100002121211222111211111221211111222121112222222222212111111221222111211212221111111111111111111111111", "positions_angstrom": [[7.584, 10.09, 12.536], [1.214, 1.955, 12.361], [10.214, 9.899, 13.116], [3.056, 2.138, 5.507], [9.836, 2.84, 7.8], [6.588, 8.017, 8.757], [5.654, 7.343, 14.246], [6.633, 6.939, 7.552], [2.959, 8.222, 9.595], [5.746, 5.693, 7.064], [4.768, 3.87, 11.416], [9.728, 3.36, 6.246], [9.409, 9.656, 10.662], [1.685, 3.744, 14.154], [7.892, 8.933, 8.602], [3.513, 10.187, 15.645], [4.562, 0.267, 6.674], [6.863, 2.815, 7.74], [5.159, 7.01, 11.171], [9.197, 1.515, 11.786], [5.816, 3.547, 12.604], [6.419, 7.291, 10.176], [1.737, 2.535, 6.341], [1.404, 1.349, 7.417], [3.181, 6.99, 6.92], [0.273, 6.951, 9.654], [0.522, 5.616, 8.749], [4.098, 9.515, 7.541], [9.112, 10.413, 12.086], [0.968, 5.799, 15.859], [2.936, 9.624, 8.693], [5.341, 8.984, 8.43], [10.031, 4.957, 6.371], [10.191, 3.91, 11.346], [1.696, 6.51, 6.519], [0.024, 2.329, 11.343], [2.582, 9.693, 13.186], [10.236, 5.561, 13.48], [3.284, 7.019, 8.555], [5.412, 4.876, 8.426], [3.661, 10.466, 14.041], [0.52, 1.807, 9.89], [4.708, 5.457, 11.095], [1.871, 3.975, 7.109], [3.336, 3.388, 11.989], [6.883, 3.196, 6.145], [9.555, 5.243, 12.028], [2.406, 2.72, 13.142], [3.531, 8.483, 6.418], [3.628, 3.635, 16.391], [0.426, 2.668, 5.385], [0.676, 7.358, 16.292], [5.512, 3.273, 8.54], [0.095, 1.511, 8.372], [10.206, 8.142, 8.706], [5.589, 7.381, 12.651], [9.969, 6.509, 11.012], [6.392, 5.917, 14.592], [6.562, 4.777, 6.016], [5.225, 10.418, 13.602], [4.027, 8.11, 10.777], [9.296, 9.453, 9.074], [9.449, 0.382, 8.275], [4.343, 6.039, 6.34], [8.344, 2.953, 5.537], [6.776, 10.089, 13.934], [5.29, 3.009, 10.122], [1.55, 7.785, 10.3], [0.892, 5.282, 7.211], [4.426, 1.811, 6.298], [4.299, 2.592, 7.721], [5.72, 2.302, 5.45], [7.555, 1.87, 24.185], [0.666, 3.108, 20.505], [2.302, 0.726, 24.604], [0.576, 8.054, 20.474], [4.054, 1.877, 24.184], [5.719, 9.614, 20.831], [9.438, 0.073, 19.122], [2.299, 5.98, 24.612], [0.551, 3.13, 22.606], [9.302, 8.42, 24.554], [5.813, 7.086, 20.416], [3.256, 1.614, 14.027], [4.033, 8.384, 16.926], [5.806, 0.726, 24.608], [3.698, 9.425, 18.823], [0.716, 6.731, 18.877], [2.324, 9.564, 20.974], [7.482, 3.169, 20.476], [2.393, 1.858, 20.677], [0.549, 5.655, 22.798], [4.049, 7.13, 24.182], [2.248, 0.368, 19.283], [9.302, 9.788, 23.076], [6.016, 0.449, 19.155], [7.656, 8.021, 20.486], [9.334, 6.916, 20.542], [9.48, 5.661, 18.406], [4.31, 7.687, 15.002], [9.299, 5.978, 24.615], [0.551, 1.873, 24.185], [5.803, 9.791, 23.079], [5.714, 9.698, 17.283], [5.801, 5.982, 24.612], [0.649, 9.445, 19.005], [3.986, 4.306, 18.973], [2.324, 4.358, 20.966], [7.554, 0.405, 22.787], [5.801, 3.168, 24.559], [9.302, 3.165, 24.568], [2.301, 9.794, 23.076], [2.298, 8.421, 24.548], [0.551, 8.381, 22.595], [7.552, 7.127, 24.184], [0.551, 0.408, 22.79], [9.301, 4.537, 23.093], [7.561, 3.128, 22.606], [5.798, 8.422, 24.554], [7.704, 4.336, 18.82], [4.052, 8.382, 22.596], [8.738, 3.648, 14.329], [4.119, 2.928, 20.454], [2.377, 7.003, 20.766], [10.461, 2.29, 15.556], [2.333, 5.585, 19.302], [9.328, 3.926, 20.976], [7.556, 8.377, 22.598], [4.051, 5.654, 22.799], [3.838, 6.908, 18.635], [4.055, 0.408, 22.792], [5.802, 4.542, 23.09], [2.303, 3.168, 24.56], [9.315, 9.49, 20.931], [4.114, 1.446, 18.856], [7.99, 1.426, 19.566], [0.55, 7.129, 24.182], [9.326, 0.113, 17.074], [4.038, 8.237, 20.428], [9.3, 0.721, 24.606], [7.626, 9.439, 18.978], [7.554, 5.654, 22.798], [2.299, 4.541, 23.088], [4.053, 3.13, 22.602], [9.422, 4.47, 16.692], [2.025, 8.024, 16.895], [0.049, 4.298, 15.043], [5.8, 5.662, 18.702], [6.794, 8.53, 14.582], [5.82, 4.353, 20.907], [8.139, 2.244, 16.312], [1.113, 8.028, 12.922], [7.504, 8.514, 16.927], [5.808, 7.147, 17.006], [0.38, 8.415, 15.081], [5.821, 1.859, 20.635], [2.353, 6.712, 12.934], [0.664, 4.313, 18.92], [6.433, 1.771, 17.54], [7.482, 0.482, 15.056], [6.392, 3.177, 15.259], [0.272, 1.477, 19.471], [4.331, 1.978, 16.489], [1.897, 0.904, 17.304], [7.006, 4.307, 13.842], [9.664, 7.266, 17.001], [7.974, 5.128, 12.275], [7.743, 6.899, 18.622], [0.758, 0.207, 15.782]]}, "structure_after_r2SCAN": {"cell_angstrom": [10.5, 10.5, 30.0], "elements": "O O O O O Si Si O Si Si Si Si O O O O O O Si O O O Si O Si Si O Si Si O O O O O O Si O O O O Si O O O O Si Si Si O O O Si Si Si O O O O O O O Si O O O Si O O Si Si O O Hf Hf O Hf Hf O Hf O O O O O Hf O O O O Hf O O Hf Hf Hf Hf Hf O Hf O O Hf Hf O O O O O O O O Hf O O Hf O Hf O O O O O Hf O O Hf O O O O O Hf O O O O Hf O Hf O O O Hf O O O Ta Ce O O Ce Ce Ce O O O O O O O O O Ce O Ta O O O Ce", "tags": "1110001010101101001111000100110001011100111010110101001111011100011100002121211222111211111221211111222121112222222222212111111221222111211212221111111111111111111111111", "positions_angstrom": [[7.782, 10.112, 12.512], [1.479, 1.885, 12.337], [10.403, 9.82, 13.1], [3.056, 2.138, 5.507], [9.836, 2.84, 7.8], [6.588, 8.017, 8.757], [5.962, 7.388, 14.226], [6.633, 6.939, 7.552], [2.994, 8.222, 9.601], [5.746, 5.693, 7.064], [4.976, 3.86, 11.453], [9.728, 3.36, 6.246], [9.519, 9.668, 10.63], [1.918, 3.757, 14.097], [7.892, 8.933, 8.602], [4.016, 10.257, 15.799], [4.562, 0.267, 6.674], [6.863, 2.815, 7.74], [5.228, 7.027, 11.212], [9.434, 1.505, 11.871], [6.044, 3.53, 12.627], [6.452, 7.301, 10.175], [1.737, 2.535, 6.341], [1.404, 1.349, 7.417], [3.181, 6.99, 6.92], [0.314, 6.964, 9.65], [0.522, 5.616, 8.749], [4.098, 9.515, 7.541], [9.322, 10.386, 12.084], [1.321, 5.926, 15.688], [2.936, 9.624, 8.693], [5.341, 8.984, 8.43], [10.031, 4.957, 6.371], [10.48, 3.897, 11.413], [1.696, 6.51, 6.519], [0.246, 2.302, 11.371], [2.808, 9.705, 13.484], [10.46, 5.633, 13.463], [3.284, 7.019, 8.555], [5.412, 4.876, 8.426], [3.976, 10.496, 14.189], [0.599, 1.801, 9.871], [4.874, 5.45, 11.168], [1.871, 3.975, 7.109], [3.57, 3.331, 12.02], [6.883, 3.196, 6.145], [9.778, 5.225, 12.029], [2.635, 2.677, 13.152], [3.531, 8.483, 6.418], [3.813, 3.68, 16.368], [0.426, 2.668, 5.385], [1.144, 7.422, 16.338], [5.512, 3.273, 8.54], [0.095, 1.511, 8.372], [10.219, 8.129, 8.69], [5.751, 7.472, 12.645], [10.057, 6.493, 11.008], [6.705, 5.956, 14.517], [6.562, 4.777, 6.016], [5.501, 10.497, 13.638], [4.062, 8.091, 10.788], [9.309, 9.444, 9.06], [9.449, 0.382, 8.275], [4.343, 6.039, 6.34], [8.344, 2.953, 5.537], [7.056, 10.128, 13.944], [5.408, 3.004, 10.129], [1.585, 7.798, 10.301], [0.892, 5.282, 7.211], [4.426, 1.811, 6.298], [4.299, 2.592, 7.721], [5.72, 2.302, 5.45], [8.132, 1.887, 24.182], [1.228, 3.13, 20.504], [2.88, 0.743, 24.601], [1.136, 8.076, 20.478], [4.632, 1.894, 24.181], [6.288, 9.631, 20.818], [9.976, 0.078, 19.099], [2.876, 5.997, 24.609], [1.129, 3.147, 22.603], [9.88, 8.437, 24.55], [6.363, 7.103, 20.452], [3.454, 1.618, 14.13], [4.533, 8.382, 16.975], [6.384, 0.743, 24.604], [4.212, 9.442, 18.831], [1.268, 6.722, 18.929], [2.866, 9.585, 20.968], [8.047, 3.162, 20.483], [2.943, 1.88, 20.673], [1.127, 5.672, 22.794], [4.627, 7.147, 24.179], [2.764, 0.392, 19.281], [9.88, 9.805, 23.072], [6.559, 0.461, 19.142], [8.2, 8.054, 20.487], [9.875, 6.928, 20.538], [10.013, 5.675, 18.489], [4.661, 7.701, 15.059], [9.877, 5.995, 24.612], [1.129, 1.89, 24.182], [6.381, 9.808, 23.076], [6.264, 9.698, 17.322], [6.379, 5.999, 24.608], [1.179, 9.442, 18.983], [4.566, 4.286, 18.934], [2.906, 4.378, 20.952], [8.132, 0.422, 22.784], [6.379, 3.185, 24.556], [9.88, 3.182, 24.564], [2.879, 9.811, 23.073], [2.876, 8.438, 24.545], [1.128, 8.398, 22.592], [8.13, 7.144, 24.181], [1.128, 0.425, 22.786], [9.879, 4.554, 23.089], [8.139, 3.145, 22.603], [6.376, 8.439, 24.551], [8.243, 4.352, 18.853], [4.63, 8.399, 22.593], [9.023, 3.728, 14.392], [4.672, 2.935, 20.451], [2.946, 7.018, 20.769], [10.756, 2.312, 15.513], [2.9, 5.599, 19.297], [9.894, 3.962, 20.958], [8.134, 8.394, 22.594], [4.628, 5.671, 22.796], [4.418, 6.92, 18.668], [4.633, 0.425, 22.788], [6.379, 4.559, 23.086], [2.881, 3.184, 24.556], [9.87, 9.506, 20.92], [4.624, 1.445, 18.858], [8.527, 1.451, 19.506], [1.128, 7.146, 24.178], [9.778, 0.185, 17.053], [4.588, 8.258, 20.439], [9.878, 0.738, 24.602], [8.18, 9.448, 18.961], [8.131, 5.671, 22.795], [2.876, 4.558, 23.085], [4.631, 3.147, 22.599], [9.893, 4.512, 16.74], [2.555, 7.924, 16.929], [0.352, 4.393, 15.012], [6.369, 5.67, 18.754], [7.105, 8.565, 14.56], [6.388, 4.361, 20.894], [8.545, 2.248, 16.305], [1.405, 7.976, 12.999], [8.002, 8.509, 16.909], [6.335, 7.167, 16.98], [0.772, 8.583, 15.247], [6.372, 1.869, 20.624], [2.673, 6.696, 12.873], [1.245, 4.306, 18.903], [6.869, 1.845, 17.565], [7.809, 0.522, 15.038], [6.696, 3.224, 15.32], [0.786, 1.467, 19.558], [4.723, 2.128, 16.556], [2.289, 0.944, 17.317], [7.255, 4.305, 13.842], [10.179, 7.288, 17.121], [8.203, 5.04, 12.257], [8.251, 6.911, 18.641], [1.178, 0.304, 15.72]]}, "run_times": ["melt and quench of 2 cells with the learned potential PET-MAD, 64 runs (169 atoms): 2,068 to 5,326 s each on 4 vCPUs (AMD EPYC, Intel Xeon).", "r²SCAN relaxation, 127 runs (169 atoms): 461 to 5,617 s each on 16 vCPUs (AMD EPYC, Intel Xeon).", "HSE06 single point, 4 runs (169 atoms): 771 to 1,297 s each on 16 vCPUs (AMD EPYC, Intel Xeon)."]}